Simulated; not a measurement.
{"material": "amorphous Si₅₀La₃₁Zr₁₉ oxynitride with 39% N", "family": "silicate glasses and oxynitrides", "design": {"base": "Si", "second": "Zr", "second_percent": 19, "third": "La", "third_percent": 31, "fourth": null, "fourth_percent": 0, "nitrogen": 39}, "nominal_atomic_percent": {"La": 12.19, "N": 23.67, "O": 37.02, "Si": 19.65, "Zr": 7.47}, "method": "One cell of this glass, which learned potentials quenched from the melt and DFT then relaxed. One cell's values scatter about the glass's. Springs kept the hot anions from pairing. So fast a quench leaves more disorder than a real glass has, and the composition may really crystallise or unmix. VASP then calculated the cells in r²SCAN+rVV10 at one k-point, without spin. A learned potential proposes how the ions follow a strain or a field, and directions in which it slides are pinned. That can leave one cell's modulus a fifth too high. The moduli are Voigt's averages, an upper bound. Neighbours are counted within 1.32 times the cation's usual distance to its three nearest anions, and their means are over the cations. The mean bond length averages each kind of bond's median. The formation energy is from the elements' crystals and molecules, with no correction. The electrons' responses are plain r²SCAN's. The spectrum is of independent electrons on a finer mesh, with the empty bands raised by HSE06's shift. Tauc's line is fitted where α is 30,000 to 200,000 per cm, and no gap is given where it ends well below the cells' lowest transitions. The index is at 633 nm, from ε∞ in a finite field, with that spectrum's dispersion.", "check_against_measurements": {"summary": "Against measurements on dense films and bulk glasses of oxides and oxynitrides, this method's mean error, and its root-mean-square error in a change, were: density 1% low and 5% (45 cases); Young's modulus 18% low and 21% (29 cases); index 1% high and 3% (34 cases); dielectric constant κ 3% low and 37% (76 cases); Tauc gap 13% low and 23% (31 cases, and 1 with no value). Over amorphous materials of all sorts, they were 1% high and 2% for 50 bond lengths, and 1% high and 13% for 53 coordination numbers. No formation energy or thermal conductivity was compared.", "properties": {"density": {"bar": "met", "least_change_taken_as_resolved": "12%"}, "Young's modulus": {"bar": "missed, with an error in a change of 21% (23% among films), against a bar of 11% and 64% for predicting no change", "least_change_taken_as_resolved": "26%"}, "refractive index": {"bar": "missed, with an error in a change of 4.1% among films, against a bar of 3.5% and 19% for predicting no change", "least_change_taken_as_resolved": "7%"}, "dielectric constant κ": {"bar": "missed, with an error in a change of 37% (45% among films), against a bar of 15% and 90% for predicting no change", "least_change_taken_as_resolved": "57%"}, "Tauc gap": {"bar": "missed, with an error in a change of 23%, against a bar of 9% and 39% for predicting no change", "least_change_taken_as_resolved": "26%"}, "mean bond length": {"bar": "missed, with an error in a change of 2.7% among films, against a bar of 2% and 22% for predicting no change", "least_change_taken_as_resolved": "4%"}, "mean coordination number": {"bar": "missed, with an error in a change of 13% (15% among films), against a bar of 10% and 69% for predicting no change", "least_change_taken_as_resolved": "17%"}}}, "known_limit": "In the comparison with measurements, five of nine films with much La or Zr had a calculated κ of 1.6 to 1.8 times the measured one, though two of LaLuO₃ had a third too little. So a rise in κ that comes from adding either may not be real.", "atoms_in_the_cell": {"La": 13, "N": 23, "O": 37, "Si": 19, "Zr": 7}, "density_g_per_cm3": 4.568, "youngs_modulus_gpa": 92.459, "mean_coordination": 5.231, "mean_bond_length_angstrom": 2.151, "formation_energy_ev_per_atom": -2.598, "static_dielectric_constant": 15.077, "refractive_index": 2.037, "tauc_gap_ev": 4.169, "bulk_modulus_gpa": 95.067, "shear_modulus_gpa": 34.554, "electronic_dielectric_constant": 3.994, "hse06_gap_between_levels_at_gamma_ev": 3.592, "failures": [], "structure_from_the_learned_potential": {"cubic_cell_side_angstrom": 11.244, "positions_angstrom": {"La": [[10.769, 2.95, 6.217], [8.546, 8.201, 5.284], [6.156, 5.122, 10.15], [2.064, 3.531, 9.45], [0.514, 9.143, 7.114], [1.712, 0.324, 4.274], [0.285, 9.667, 0.503], [5.243, 10.972, 2.716], [5.27, 5.996, 5.69], [7.626, 11.152, 7.275], [0.891, 5.561, 1.75], [4.788, 4.834, 2.217], [9.073, 0.514, 3.648]], "N": [[6.788, 2.242, 10.259], [4.877, 8.493, 1.98], [4.3, 0.236, 5.187], [0.485, 1.76, 8.447], [8.787, 3.811, 10.349], [5.087, 11.097, 10.343], [5.523, 8.483, 10.32], [7.008, 4.388, 1.46], [1.8, 6.625, 8.593], [10.226, 10.593, 8.588], [3.216, 8.844, 7.81], [2.493, 3.483, 2.364], [0.794, 7.12, 3.541], [3.296, 1.514, 8.138], [9.543, 2.17, 1.81], [0.699, 4.468, 4.33], [9.77, 5.834, 0.654], [5.108, 8.345, 4.763], [7.589, 9.909, 9.435], [6.431, 6.366, 3.408], [8.044, 7.59, 1.229], [9.84, 8.49, 10.447], [10.74, 9.16, 5.047]], "O": [[8.848, 8.575, 7.734], [5.832, 9.516, 7.31], [2.161, 9.204, 4.98], [0.179, 6.4, 6.211], [8.143, 2.276, 5.907], [1.856, 10.823, 9.454], [1.002, 1.414, 1.291], [0.96, 9.785, 2.754], [6.885, 1.321, 2.437], [4.431, 3.824, 9.38], [0.834, 7.418, 0.046], [2.08, 5.307, 10.957], [4.831, 6.638, 8.267], [2.576, 2.613, 5.084], [7.443, 3.741, 7.998], [3.56, 4.928, 4.226], [9.38, 9.975, 1.951], [8.058, 10.475, 5.268], [9.622, 5.956, 4.106], [10.937, 1.391, 4.772], [5.659, 3.513, 5.842], [2.911, 6.388, 6.506], [10.45, 0.973, 10.776], [6.993, 10.18, 0.847], [7.173, 9.072, 3.179], [3.113, 8.63, 11.185], [1.595, 11.192, 6.751], [0.016, 3.52, 0.128], [1.342, 4.234, 7.249], [9.046, 1.734, 8.571], [7.099, 6.873, 6.746], [3.292, 2.197, 0.02], [7.876, 6.746, 9.855], [4.643, 6.276, 0.397], [5.981, 1.691, 7.479], [3.256, 0.835, 2.345], [11.09, 5.387, 9.636]], "Si": [[9.193, 9.38, 9.181], [2.56, 2.027, 1.486], [8.041, 2.832, 9.29], [10.424, 0.917, 9.122], [6.886, 2.88, 6.7], [1.131, 6.358, 10.138], [10.121, 4.635, 10.761], [8.946, 7.183, 11.066], [2.294, 3.887, 4.047], [1.454, 5.805, 7.069], [0.801, 8.74, 4.034], [1.801, 0.682, 8.187], [7.994, 9.186, 1.724], [5.806, 7.963, 3.273], [3.333, 7.197, 7.957], [4.567, 7.924, 0.438], [0.003, 6.005, 4.538], [10.803, 2.036, 0.768], [6.361, 9.978, 10.574]], "Zr": [[8.181, 5.814, 2.378], [3.635, 9.774, 9.65], [4.154, 1.893, 6.249], [4.841, 1.817, 9.697], [6.736, 8.022, 8.378], [7.682, 2.527, 1.012], [4.133, 9.557, 5.967]]}}, "structure_relaxed_by_dft": {"cubic_cell_side_angstrom": 11.226, "positions_angstrom": {"La": [[10.784, 2.936, 6.21], [8.511, 8.166, 5.274], [6.163, 5.108, 10.126], [2.063, 3.547, 9.45], [0.501, 9.104, 7.128], [1.695, 0.294, 4.263], [0.27, 9.681, 0.528], [5.202, 10.941, 2.682], [5.26, 5.961, 5.689], [7.61, 11.126, 7.276], [0.881, 5.533, 1.762], [4.751, 4.832, 2.211], [8.979, 0.604, 3.673]], "N": [[6.766, 2.273, 10.19], [4.857, 8.468, 1.972], [4.3, 0.219, 5.144], [0.494, 1.776, 8.449], [8.77, 3.828, 10.296], [5.078, 11.097, 10.373], [5.512, 8.479, 10.303], [6.952, 4.383, 1.423], [1.806, 6.644, 8.59], [10.199, 10.591, 8.569], [3.221, 8.863, 7.823], [2.478, 3.471, 2.36], [0.863, 7.06, 3.547], [3.312, 1.462, 8.122], [9.507, 2.259, 1.802], [0.694, 4.435, 4.34], [9.753, 5.817, 0.651], [5.095, 8.296, 4.761], [7.572, 9.889, 9.423], [6.452, 6.356, 3.403], [8.064, 7.588, 1.266], [9.831, 8.5, 10.453], [10.757, 9.03, 5.08]], "O": [[8.845, 8.557, 7.736], [5.864, 9.478, 7.266], [2.183, 9.18, 4.977], [0.185, 6.355, 6.225], [8.147, 2.271, 5.83], [1.81, 10.798, 9.453], [0.968, 1.401, 1.288], [0.957, 9.731, 2.761], [6.824, 1.346, 2.414], [4.411, 3.823, 9.37], [0.819, 7.43, 0.076], [2.085, 5.32, 10.951], [4.844, 6.634, 8.266], [2.549, 2.564, 5.071], [7.445, 3.755, 7.922], [3.549, 4.888, 4.249], [9.357, 10.011, 1.995], [8.109, 10.461, 5.273], [9.62, 5.962, 4.115], [10.904, 1.371, 4.754], [5.656, 3.502, 5.776], [2.925, 6.42, 6.506], [10.383, 0.986, 10.761], [6.99, 10.163, 0.856], [7.137, 9.074, 3.192], [3.099, 8.601, 11.155], [1.567, 11.175, 6.74], [0.024, 3.506, 0.073], [1.423, 4.225, 7.236], [9.039, 1.753, 8.521], [7.093, 6.835, 6.741], [3.269, 2.189, 0.015], [7.874, 6.752, 9.856], [4.636, 6.26, 0.386], [5.988, 1.693, 7.433], [3.221, 0.817, 2.329], [11.08, 5.412, 9.609]], "Si": [[9.181, 9.378, 9.181], [2.532, 2.022, 1.478], [8.032, 2.854, 9.228], [10.405, 0.93, 9.101], [6.888, 2.873, 6.636], [1.139, 6.381, 10.14], [10.109, 4.641, 10.718], [8.942, 7.186, 11.073], [2.28, 3.853, 4.047], [1.482, 5.803, 7.073], [0.834, 8.672, 4.042], [1.791, 0.679, 8.179], [7.99, 9.185, 1.753], [5.788, 7.943, 3.266], [3.348, 7.215, 7.971], [4.564, 7.907, 0.423], [0.019, 5.983, 4.546], [10.767, 2.054, 0.755], [6.348, 9.968, 10.57]], "Zr": [[8.174, 5.772, 2.379], [3.61, 9.794, 9.666], [4.146, 1.877, 6.224], [4.822, 1.815, 9.684], [6.74, 8.0, 8.372], [7.647, 2.52, 0.979], [4.134, 9.53, 5.954]]}}, "run_times": ["melt and quench on the learned potential PET-MAD-S 1.6 (with VASP's single points, to correct its pressure), 6 runs (99 to 102 atoms): 6,802 to 8,093 s each on 4 vCPUs (AMD EPYC).", "r²SCAN+rVV10 relaxation in VASP, 6 runs (99 to 102 atoms): 536 to 2,430 s each on 16 vCPUs (AMD EPYC, Intel Xeon).", "r²SCAN response to a field in VASP, 4 runs (99 to 102 atoms): 3,069 to 4,189 s each on 16 vCPUs (AMD EPYC).", "r²SCAN+rVV10 force constants in VASP, 4 runs (99 to 102 atoms): 685 to 1,166 s each on 16 vCPUs (AMD EPYC).", "r²SCAN+rVV10 elastic constants in VASP, 6 runs (99 to 102 atoms): 1,191 to 1,604 s each on 16 vCPUs (AMD EPYC).", "HSE06 levels in VASP, 4 runs (99 to 102 atoms): 311 to 809 s each on 16 vCPUs (AMD EPYC).", "r²SCAN optical spectrum in VASP, 4 runs (99 to 102 atoms): 1,059 to 1,163 s each on 16 vCPUs (AMD EPYC)."]}